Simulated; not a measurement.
{"formula": "RbSmP4O12", "space_group": "C2/c", "property": "elastic stiffness", "method": {"name": "r²SCAN, from the stresses under strains of about 1% with the atoms relaxed, at 0 K", "program": "our DFT code", "known_error": "In our tests of r²SCAN on semiconductors and insulators without moments, the bulk modulus was typically 6% from the measured one (167 crystals), and the shear modulus 4%, mostly too high (57)."}, "notes": ["The constants are the independent ones, in Voigt's notation, with x along a and y in the plane of a and b.", "The first three moduli are a polycrystal's, as Hill's means of Reuss's and Voigt's bounds, and they give the sound speeds and the Debye temperature. The hydrostatic bulk modulus is a single crystal's, in the limit of zero pressure. The minimum conductivity is Cahill's estimate of what vibrations alone would carry in the same solid fully disordered, at high temperature, and isn't the crystal's.", "An elastically stable crystal can still have unstable vibrations.", "With 4f held in the core, any softening from those electrons' order or their response to a strain is left out. In our tests on 19 such crystals of trivalent lanthanides, eight of them elements, the bulk modulus was typically 4% from the measured one.", "The remaining notes are on the crystal's structure and ground state.", "Sm is calculated as trivalent, with its 4f electrons held in the core, so their moment and levels are left out. Its PAW file is pslibrary's, regenerated with an added f projector that was set by agreement with VASP.", "Sm's empty 4f level may really lie below the conduction band, and narrow the gap.", "The gap in r²SCAN is usually too narrow, unless a real 4f level lies inside it."], "values": {"bulk_modulus_GPa": 35.3, "shear_modulus_GPa": 30.1, "young_modulus_GPa": 70.3, "poisson_ratio": 0.17, "elastically_stable": true, "elastic_constants_GPa": {"C11": 87.8, "C12": 1.1, "C13": 14.0, "C22": 61.9, "C23": 27.5, "C33": 94.0, "C44": 36.0, "C55": 29.5, "C66": 25.0, "C15": 0.0, "C25": 4.7, "C35": 1.0, "C46": 8.3}, "density_g_per_cm3": 3.7, "hydrostatic_bulk_modulus_GPa": 34.1, "bulk_modulus_bounds_GPa": [34.1, 36.5], "shear_modulus_bounds_GPa": [28.7, 31.5], "universal_anisotropy_index": 0.56, "bulk_over_shear_modulus": 1.17, "young_moduli_along_x_y_z_GPa": [85.5, 53.1, 79.7], "linear_compressibilities_along_x_y_z_per_TPa": [10.4, 13.9, 5.04], "longitudinal_sound_speed_km_per_s": 4.52, "transverse_sound_speed_km_per_s": 2.85, "mean_sound_speed_km_per_s": 3.14, "debye_temperature_K": 390, "minimum_lattice_thermal_conductivity_W_per_m_K": 0.99}, "structure": {"cell": {"a": 7.867, "b": 12.746, "c": 10.599, "beta": 111.23}, "sites": [["Rb", "4e", 0, 0.1869, 0.25], ["Sm", "4e", 0, 0.8784, 0.25], ["P", "8f", 0.0391, 0.3337, 0.9909], ["P", "8f", 0.2181, 0.4766, 0.4407], ["O", "8f", 0.0608, 0.2517, 0.6087], ["O", "8f", 0.0668, 0.4322, 0.908], ["O", "8f", 0.1009, 0.3741, 0.4405], ["O", "8f", 0.1454, 0.0072, 0.4203], ["O", "8f", 0.2081, 0.3045, 0.1057], ["O", "8f", 0.2236, 0.0337, 0.6767]], "relaxed_in": "r²SCAN", "starting_structure": "a measured one from the Crystallography Open Database"}, "ground_state": {"method": "r²SCAN", "program": "our DFT code", "energy_above_hull_meV_per_atom": 0, "magnetic_order_without_4f_moments": "none"}, "run_times": {"this_property": ["Our DFT code, r²SCAN relaxation in a fixed cell for the elastic constants, 9 runs (36 atoms, 45 k-points): from 25 s (5 steps) to 56 s (7 steps) on 16 vCPUs (AMD EPYC), summing to 5.8 min."]}}